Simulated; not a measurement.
{"fragment": "Ru(EtCp)(dmpd)", "formula": "RuC14H20", "covered_by": "(EtCp)*, 2 in the cell, or 1.3 a nm²", "abbreviations": {"dmpd": "2,4-dimethylpentadienyl, C7H11", "EtCp": "ethylcyclopentadienyl, C7H9"}, "face": "Ru(0001)", "about": "Part of a network of reactions for the thermal atomic layer deposition of Ru on itself. The slab was cut from the crystal at rev-vdW-DF2's lattice (a = 2.711, c = 4.276 Å), and is 6.4 Å thick, with its lowest 50% of atoms held. In rev-vdW-DF2's tests of this slab with Cl, CO and an adatom, a finer k-mesh than the energies' moved an energy of adsorption by up to 0.01 eV (0.5%), a wider cell (where the site was the same) by 0.01 eV (0.6%), and more held layers by 0.07 eV (3.3%), where the percentages are of those energies' mean size.", "method": "Plane-wave PAW DFT in our DFT code. rev-vdW-DF2 made the structures and vibrations, from starts that learned potentials proposed, and r²SCAN+rVV10, optB88-vdW and RPBE are single points on those structures. optB88-vdW is close kin to rev-vdW-DF2, so their agreement shows little. RPBE has no dispersion, so it binds large fragments too weakly, to the slab and to each other. A star marks what is adsorbed. Energies are electronic, with no zero-point energy unless they say so. PET-MAD ran with D3 dispersion. The slab is Ru100, with its lowest 50 atoms held, in a cell of 1.59 nm² by 30 Å, with a dipole correction. Its k-mesh is 2×2 shifted for structures and 3×3 shifted for energies, which are extrapolated from a Gaussian smearing of 0.2 eV. Each energy had a search for lower electronic states. rev-vdW-DF2's also tested for a magnet, and the other methods have spin only where it found one. In a bond or a structure the slab's atoms are marked (s) and the layer's (l), and z is from the slab's highest atom under the layer alone. Atoms count as bonded within 1.22 times the sum of their covalent radii plus 0.1 Å, and hollows of different stacking aren't told apart. Wavenumbers are with the slab held still, so by the reduced mass the stretch of a bond to one of its atoms is too low, by up to about half where that atom is much the lighter. The layer is held still too, so the stretch of a heavy atom's bond to one of its light atoms can be several times too low. The layer's copies are spectators, and whatever the equation names is added to them. Every structure has that same count, which stay whole on the slab but are arranged anew, and its energy is taken against the layer alone, as its own search arranged it, which needn't be the lowest way. What is added can squeeze the spectators into the rest of a small cell, which can cost more than on a wide face at this coverage. Only a metal atom that is added, bare or in a complex, may bond to spectators, and not if one of its ligands is their like. Any other bond to one counts as another species, and so as another step. Whether such a layer would form, or last at a process's temperature, isn't tested here.", "the_layer_alone_in_rev-vdW-DF2": {"copies_by_their_bonds": {"C to 1 Ru (×5)": 2}}, "known_errors": ["Against 9 binding energies of H, O and small molecules on Ru, Rh and Ir, derived from measurements, the mean absolute error was 0.33 eV (29% of the mean size) in rev-vdW-DF2, 0.49 (43%) in r²SCAN+rVV10, 0.33 (29%) in optB88-vdW and 0.29 (25%) in RPBE. In rev-vdW-DF2, all of them were too strong. RPBE's error is mostly that of NH₃ and two alkanes, which it binds too weakly or not at all. In rev-vdW-DF2, 7 differences between them of over 0.2 eV (0.61 on average) were 25% off, and 100% had the right sign. So rev-vdW-DF2 missed our pass mark (0.2 eV and 25%, with differences under 50% off and 85% right in sign). Trends between faces are barely tested. No measured case had a halogen, a precursor or a large ligand, or was on Mo or a compound.", "In all 26 whole reactions that were checked against tabulated enthalpies (of metal halides, carbonyls and RuO₄), all four methods put the way from the gaseous precursor to the film too far uphill, by a mean 1.6 to 1.9 eV a molecule (47% to 57% of the mean size). Their spread doesn't show this error, and how it's shared among the steps is unknown.", "That check is of clean faces. Among spectators only two values were checked, water's binding among O on Ru and CO's barrier to burning among O on Rh (with 0.44 of a layer, against the measured 0.5), and the mean absolute error was 0.18 eV (20% of the mean size) in rev-vdW-DF2, 0.33 (37%) in r²SCAN+rVV10, 0.18 (21%) in optB88-vdW and 0.27 (30%) in RPBE. These are too few for a pass.", "A lower arrangement may exist. A fragment that is no step's reactant has seldom had such a start.", "Of 161 random states and tops on covered faces, a search twice as long from another seed found one lower by over 0.1 eV for 29 (18%), by 1.12 eV at most, and only a higher one for 25. It found one for 1 of the 2 that had none.", "In 14 random cases with no spin in the narrower cells, VASP's r²SCAN+rVV10 gave the saddles' heights over their two ends within 0.008 eV of this program's on average (1.0% of their mean size), and 0.04 eV at worst."], "search": "The learned potential PET-MAD relaxed 56 starts, and then 32 changes to the lowest. The starts brought the free molecule down onto the layer or into a hole in it, or took its poses from the clean face, so a lower form may lie behind a barrier. Another learned potential relaxed the lowest again. DFT relaxed 6 of the proposed structures. The given state is from one that was taken from the path of a step.", "reaction": "Ru(EtCp)(dmpd)(g) → Ru(EtCp)(dmpd)*", "its_energy_eV": {"covered": {"rev-vdW-DF2": -1.2, "r²SCAN+rVV10": -1.52, "optB88-vdW": -1.3, "RPBE": 1.0, "range": "2.52 eV, 201% of their mean size (0.32 eV without RPBE)", "signs": "differ, but only by RPBE's"}, "clean": {"rev-vdW-DF2": -1.49, "r²SCAN+rVV10": -1.93, "optB88-vdW": -1.49, "RPBE": 0.62}}, "rise_from_the_clean_face_eV": {"rev-vdW-DF2": 0.29, "r²SCAN+rVV10": 0.42, "optB88-vdW": 0.19, "RPBE": 0.38, "range": "0.23 eV, 72% of their mean size (0.23 eV without RPBE)", "signs": "agree"}, "in_rev-vdW-DF2": {"bonded": "C to 1 Ru (×2); C to 2 Ru", "bonded_on_the_clean_face": "C to 1 Ru (×2)", "bonds_to_the_slab_Å": {"C28–Ru(s)": [2.34], "C30–Ru(s)": [2.46, 2.49], "C32–Ru(s)": [2.37]}, "own_bonds_Å": {"Ru1–C2": 2.15, "Ru1–C5": 2.15, "C2–C5": 1.44, "C5–C6": 1.51, "Ru1–C10": 2.19, "C5–C10": 1.44, "Ru1–C12": 2.17, "C10–C12": 1.43, "Ru1–C13": 2.19, "C12–C13": 1.43, "C12–C16": 1.51, "C20–C24": 1.53, "Ru1–C27": 2.23, "C24–C27": 1.49, "Ru1–C28": 2.31, "C27–C28": 1.45, "Ru1–C30": 2.31, "C28–C30": 1.48, "Ru1–C32": 2.2, "C30–C32": 1.48, "Ru1–C34": 2.17, "C27–C34": 1.43, "C32–C34": 1.46}, "bader_charge_e": -0.09, "bader_charges_e": {"Ru1": 0.69, "C2": -0.11, "C5": -0.07, "C6": 0.04, "C10": -0.1, "C12": -0.07, "C13": -0.13, "C16": 0.03, "C20": 0.02, "C24": 0.05, "C27": -0.07, "C28": -0.2, "C30": -0.22, "C32": -0.22, "C34": -0.12}, "work_function_eV": {"the_layer_alone": 4.08, "with_it": 3.49}, "wavenumbers_cm-1": "32 39 48 58 67 80 82 107 137 146 158 166 188 209 215 234 240 264 292 317 346 363 387 402 425 429 437 444 489 519 535 543 597 607 641 724 749 758 764 798 814 848 850 856 895 899 904 917 945 963 969 980 992 999 1014 1018 1041 1043 1046 1051 1142 1163 1176 1211 1232 1265 1280 1289 1333 1342 1355 1356 1359 1368 1398 1418 1423 1429 1433 1438 1442 1446 1450 1466 1478 2611 2743 2922 2927 2933 2951 2985 2986 2990 3005 3007 3012 3017 3018 3043 3089 3091 3108 3109 3123", "to_the_nearest_spectators_Å": ["H15–H(l) 2.06", "H33–H(l) 2.23"], "structure_Å": "Ru1 0.00 0.00 4.13; C2 0.43 -1.43 5.67; H3 1.46 -1.42 6.00; H4 0.04 -2.45 5.52; C5 -0.53 -0.48 6.15; C6 -1.91 -0.92 6.59; H7 -1.89 -1.19 7.67; H8 -2.22 -1.83 6.05; H9 -2.67 -0.14 6.45; C10 -0.27 0.93 6.09; H11 -1.10 1.58 6.38; C12 0.82 1.56 5.40; C13 1.90 0.79 4.88; H14 2.42 0.05 5.48; H15 2.57 1.33 4.20; C16 0.70 3.04 5.10; H17 1.24 3.62 5.87; H18 -0.34 3.38 5.08; H19 1.17 3.27 4.13; C20 -3.39 1.92 3.80; H21 -3.14 2.64 3.00; H22 -4.43 2.12 4.09; H23 -2.74 2.12 4.67; C24 -3.24 0.48 3.30; H25 -3.60 -0.24 4.05; H26 -3.89 0.34 2.41; C27 -1.85 0.11 2.89; C28 -0.90 1.01 2.26; H29 -0.92 2.10 2.36; C30 0.29 0.24 1.85; H31 1.32 0.69 1.88; C32 0.04 -1.16 2.26; H33 0.77 -1.97 2.31; C34 -1.29 -1.20 2.86; H35 -1.80 -2.11 3.18; Ru(s) -1.13 0.95 -0.07; Ru(s) 1.61 0.94 -0.11; Ru(s) 0.21 -1.45 -0.08; H(l) 2.81 2.55 2.56; H(l) 2.48 -3.39 2.33"}, "run_times": ["a search for a fragment's layers with the learned potential PET-MAD (244 atoms): 4,527 s on 16 vCPUs (AMD EPYC).", "anneals by molecular dynamics, and relaxations with a learned potential, and not DFT (132 atoms): 118 s on one shared H100.", "relaxations with a learned potential, and not DFT, 2 runs (132 to 167 atoms): 2 to 3 s each on one shared H100.", "rev-vdW-DF2 relaxation of a slab in our DFT code, 10 runs (132 to 167 atoms): 571 to 2,444 s each on 16 vCPUs (AMD EPYC, Intel Xeon).", "rev-vdW-DF2 single point on a slab in our DFT code, with a search for lower electronic states, 2 runs (132 atoms): 73 to 783 s each on 16 vCPUs (AMD EPYC).", "a search for a fragment's poses with the learned potential PET-MAD (135 atoms): 786 s on 16 vCPUs (AMD EPYC).", "a search for a fragment's poses among spectators with the learned potential PET-MAD (167 atoms): 872 s on 16 vCPUs (Intel Xeon).", "a run of our DFT code that needed more memory, 3 runs (132 to 167 atoms): 236 to 490 s each on 16 vCPUs (AMD EPYC, Intel Xeon).", "rev-vdW-DF2 single point on a slab in our DFT code, with a search for lower electronic states, 3 runs (132 to 167 atoms): 853 to 2,033 s each on 32 vCPUs (AMD EPYC, Intel Xeon).", "r²SCAN+rVV10 single point on a slab in our DFT code, with a search for lower electronic states, 2 runs (132 to 167 atoms): 604 to 741 s each on 16 vCPUs (AMD EPYC).", "optB88-vdW single point on a slab in our DFT code, with a search for lower electronic states, 2 runs (132 to 167 atoms): 283 to 325 s each on 16 vCPUs (AMD EPYC, Intel Xeon).", "RPBE single point on a slab in our DFT code, with a search for lower electronic states, 2 runs (132 to 167 atoms): 115 to 238 s each on 16 vCPUs (AMD EPYC, Intel Xeon).", "rev-vdW-DF2 force constants of an adsorbate by finite differences in our DFT code, 6 runs (167 atoms): 1,350 to 3,106 s each on 16 vCPUs (AMD EPYC, Intel Xeon)."]}